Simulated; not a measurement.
{"film": "borosilicate glass with four B to 15 Si", "gas": "CO₂", "method": "Plane-wave PAW DFT in VASP 6.6.1, at Γ, in fixed periodic cells with one neutral molecule or atom of the gas. The learned potential PET-MAD-S 1.6, with D3, proposed the sites and paths, and chose the optimiser's steps. Any structure here was then relaxed on r²SCAN+rVV10's own forces, with a cutoff of 400 eV and VASP's standard PAW datasets for most non-metals. Those settings also gave the vibrations, and leave multiple bonds such as N₂'s about 1% too long. Energies are single points at those structures, with more accurate datasets and a cutoff of 600 eV, in r²SCAN+rVV10, rev-vdW-DF2, PBE0-D3(BJ) and r²SCAN. The last lacks long-range dispersion, and any of them may prefer another site or path than the first's. Spin is assumed to be absent. Energies have no zero-point or thermal term, unless they say so.", "cells": "The film is modelled by 5 periodic cells, with no surface, which were chosen from 12 for a low energy and a wide gap. Each was built from chosen groups, with no dangling bond, by Wooten, Winer and Weaire's bond switching on our own rough springs, at a chosen 2.12 g/cm³, so its chemistry is assumed, and a deposited film has more defects. The learned potential PET-MAD-S 1.6 then relaxed each, with or without a brief anneal, and kept whichever of 40 or more local disturbances lowered it, and r²SCAN+rVV10 relaxed it to zero stress. This case tried 5 of them, with their atoms relaxed again in VASP.", "check_against_measurements": "This case has no verdict of its own. r²SCAN+rVV10's medians, with zero-point energy, were compared with measurements by marks that were set beforehand. For He, Ne, H₂, O₂, Ar and N₂ in plain, melt-quenched amorphous SiO₂ they're 0.07 eV from silica glass's heats of solution on average, and five bind too strongly. That passes the mark of 0.1 eV, but is 64% of their mean size, so it shows little more than that they're small. SiO₂ of ordinary density that was built by bond switching does the same.", "known_errors": "These are in r²SCAN+rVV10, with percentages of the values' mean size. A case's cells scatter by 0.12 eV (33%) on average, as a standard deviation, so a median of five is itself rough. In cells of 22 films, nearly all of light elements, eight k-points, relaxing at the final settings, or single points in a second code (our DFT code) each moved the value by at most 0.006 eV (under 2%) on average, as did eight copies of the cell with one molecule, in the learned potential. A harder search from another seed found a site more than 0.05 eV lower in 1 of 30 cells, by 0.38 eV (57% of that one).", "film_alone": {"atoms_in_a_cell": {"Si": 30, "B": 8, "O": 72}, "density_g_per_cm3": 2.19, "median_gap_at_Γ_eV": {"r²SCAN+rVV10": 6.21, "rev-vdW-DF2": 5.44, "PBE0-D3(BJ)": 8.28, "r²SCAN": 6.35}}, "definitions": "A cell's energy of solution is that of moving one molecule or atom from the vacuum to the lowest site found in that cell, and is negative where it binds. The gas has to stay whole, with no new covalent bond, though it may bind to a metal's ion, and H₂O, NH₃, HF and H₂ to any cation. The potential relaxed it from dozens of starts in each cell, and r²SCAN+rVV10 from the lowest few of those. A real film also has rare sites that cells so small lack, which could hold the first of a gas more tightly. The gas's vibrations are harmonic, with the film held. One whose force constant is negative or under 0.05 eV/Å² is listed as soft, and is raised to that wherever it's used. The film's strain energy is that of its atoms as they stand, with the gas taken away, minus the relaxed film's. Two of the film's atoms count as bonded up to 0.33 Å beyond their covalent radii's sum, but not a metal to a metal, Si or Ge, nor two cations that only share an edge. A bond is listed as broken or made only if their distance also changes by more than 0.5 Å.", "cells_with_a_value": 5, "doubts": ["Some of these results are doubtful; see the notes after them."], "free_gas_in_r²SCAN+rVV10": {"bonds_Å": [1.168, 1.168], "wavenumbers_per_cm": [650, 650, 1350, 2420]}, "median_energy_of_solution_eV": {"r²SCAN+rVV10": -0.49, "rev-vdW-DF2": -0.39, "PBE0-D3(BJ)": -0.41, "r²SCAN": -0.19}, "methods_with_dispersion_agree": {"on_the_sign": true, "spread_eV": 0.1, "as_a_percent_of_r²SCAN+rVV10's": 20}, "r²SCAN+rVV10's_median_with_the_gas's_zero-point_energy_eV": -0.47, "by_cell": {"cell 1": {"energy_above_the_free_gas_eV": {"r²SCAN+rVV10": -0.46, "rev-vdW-DF2": -0.39, "PBE0-D3(BJ)": -0.41, "r²SCAN": -0.17}, "r²SCAN+rVV10": {"zero-point_energy_above_the_free_gas's_eV": 0.02, "gas's_wavenumbers_per_cm": ["soft", 50, 60, 70, 80, 640, 640, 1350, 2400], "gas's_bonds_Å": [1.168, 1.17], "nearest_contacts_Å": "O···O 3.08, O···O 3.11, O···O 3.13, O···O 3.16, O···O 3.17, O···O 3.22", "gas's_Bader_charge": -0.01, "from_its_centre_to_the_untouched_film's_nearest_atom_Å": 3.32, "film's_largest_move_Å": "O 0.09", "film's_strain_energy_eV": 0.01, "film's_bonds_changed": "none", "gas's_atoms_from_its_centre_Å": "C 0.00 0.00 0.00; O -0.39 -0.80 0.76; O 0.39 0.80 -0.76", "film's_atoms_within_4_Å_of_that_centre": "O -2.87 1.57 0.39; O -1.60 -0.20 -2.96; O -0.06 -2.28 -2.50; O -3.32 -0.78 -0.68; O 2.42 -1.46 -2.27; O -1.32 2.53 2.24; O 0.62 3.50 0.77; O -0.70 -3.81 0.24; Si -3.78 0.78 -0.67; Si 1.46 -2.79 -2.39; B -3.58 -1.68 0.30"}}, "cell 2": {"energy_above_the_free_gas_eV": {"r²SCAN+rVV10": -0.56, "rev-vdW-DF2": -0.43, "PBE0-D3(BJ)": -0.45, "r²SCAN": -0.23}, "r²SCAN+rVV10": {"zero-point_energy_above_the_free_gas's_eV": 0.03, "gas's_wavenumbers_per_cm": [70, 80, 80, 130, 130, 630, 640, 1350, 2400], "gas's_bonds_Å": [1.167, 1.172], "nearest_contacts_Å": "C···O 2.84, C···O 2.90, C···O 2.91, C···O 3.02, O···O 3.11, C···O 3.11", "gas's_Bader_charge": -0.03, "from_its_centre_to_the_untouched_film's_nearest_atom_Å": 2.8, "film's_largest_move_Å": "O 0.09", "film's_strain_energy_eV": 0.02, "film's_bonds_changed": "none", "gas's_atoms_from_its_centre_Å": "C 0.00 0.00 -0.01; O 1.06 -0.48 0.00; O -1.06 0.48 0.00", "film's_atoms_within_4_Å_of_that_centre": "O -0.16 0.07 -2.84; O -1.27 -2.60 -0.11; O 0.81 2.79 -0.23; O -0.61 -0.15 2.94; O 0.71 2.04 2.23; O -0.67 -2.45 -2.38; B -0.77 -3.18 -1.24; Si -0.43 1.45 3.18; Si 1.34 3.15 1.25; O 0.60 2.33 -2.80; B 0.16 1.24 -3.49; Si 0.22 3.35 -1.61; Si -0.92 -1.25 -3.41; Si -2.37 -2.70 1.06; O -3.45 -1.48 0.94; O -1.65 -2.54 2.51"}}, "cell 3": {"energy_above_the_free_gas_eV": {"r²SCAN+rVV10": -0.48, "rev-vdW-DF2": -0.39, "PBE0-D3(BJ)": -0.39, "r²SCAN": -0.19}, "r²SCAN+rVV10": {"zero-point_energy_above_the_free_gas's_eV": 0.02, "gas's_wavenumbers_per_cm": [40, 50, 60, 80, 150, 630, 640, 1350, 2410], "gas's_bonds_Å": [1.167, 1.17], "nearest_contacts_Å": "C···O 2.86, O···O 2.95, O···B 2.99, O···B 3.00, O···O 3.03, O···O 3.10", "gas's_Bader_charge": -0.01, "from_its_centre_to_the_untouched_film's_nearest_atom_Å": 2.85, "film's_largest_move_Å": "O 0.08", "film's_strain_energy_eV": 0.02, "film's_bonds_changed": "none", "gas's_atoms_from_its_centre_Å": "C 0.00 0.00 0.00; O 0.07 -1.13 0.28; O -0.07 1.13 -0.28", "film's_atoms_within_4_Å_of_that_centre": "O 1.53 -0.01 -2.42; O -3.32 -0.44 0.19; B 1.78 1.31 -2.62; O -2.55 1.37 1.91; O 1.02 2.36 2.44; Si 2.50 -1.30 -2.47; B 0.40 3.34 1.70; O -0.92 3.38 1.43; O -2.69 2.64 -0.37; O 1.50 -2.56 -2.44; O 3.48 -1.29 -1.18; Si -2.41 2.82 1.21; Si -3.52 0.10 1.70; O 2.82 1.90 -1.95; O -0.76 -3.61 -1.47"}}, "cell 4": {"energy_above_the_free_gas_eV": {"r²SCAN+rVV10": -0.52, "rev-vdW-DF2": -0.45, "PBE0-D3(BJ)": -0.46, "r²SCAN": -0.22}, "r²SCAN+rVV10": {"zero-point_energy_above_the_free_gas's_eV": 0.02, "gas's_wavenumbers_per_cm": [40, 60, 80, 90, 110, 630, 640, 1360, 2410], "gas's_bonds_Å": [1.168, 1.169], "nearest_contacts_Å": "O···B 2.79, C···O 2.93, O···O 3.02, O···O 3.05, O···O 3.11, O···O 3.12", "gas's_Bader_charge": -0.01, "from_its_centre_to_the_untouched_film's_nearest_atom_Å": 2.96, "film's_largest_move_Å": "O 0.05", "film's_strain_energy_eV": 0.02, "film's_bonds_changed": "none", "gas's_atoms_from_its_centre_Å": "C -0.01 0.00 0.00; O 0.21 0.10 1.15; O -0.21 -0.09 -1.15", "film's_atoms_within_4_Å_of_that_centre": "O -2.33 -1.61 0.79; O -2.92 1.48 -0.21; O 2.55 1.46 -1.82; O 0.44 -3.35 0.97; O -0.29 3.01 1.90; B 0.45 2.31 2.82; B -2.99 -1.24 1.94; B 1.77 2.43 -2.37; O -2.65 -2.17 -1.76; Si -2.80 -2.74 -0.27; O -3.35 0.07 2.06; O 1.82 2.22 2.74; O 2.38 -2.13 2.40"}}, "cell 5": {"energy_above_the_free_gas_eV": {"r²SCAN+rVV10": -0.49, "rev-vdW-DF2": -0.34, "PBE0-D3(BJ)": -0.36, "r²SCAN": -0.15}, "r²SCAN+rVV10": {"zero-point_energy_above_the_free_gas's_eV": 0.03, "gas's_wavenumbers_per_cm": [50, 80, 110, 120, 150, 630, 640, 1350, 2410], "gas's_bonds_Å": [1.168, 1.169], "nearest_contacts_Å": "O···B 2.75, O···B 2.78, C···O 2.82, C···O 2.89, O···O 2.91, C···O 2.97", "gas's_Bader_charge": -0.01, "from_its_centre_to_the_untouched_film's_nearest_atom_Å": 2.67, "film's_largest_move_Å": "O 0.24", "film's_strain_energy_eV": 0.04, "film's_bonds_changed": "none", "gas's_atoms_from_its_centre_Å": "C 0.00 0.00 0.00; O 0.56 1.03 0.02; O -0.56 -1.03 -0.02", "film's_atoms_within_4_Å_of_that_centre": "O 2.46 -1.31 0.44; O -1.99 1.68 -1.25; O -0.24 0.54 -2.91; B 2.90 -1.08 -0.83; O -0.87 1.84 2.57; B -2.37 2.27 -0.07; B 0.29 2.55 2.30; O 1.16 -1.83 2.72; Si -1.43 1.63 -2.76; Si 2.08 -2.44 1.53; O 1.47 1.97 2.62; O -3.19 1.55 0.75; O 2.56 -1.90 -1.87; O -3.39 -1.10 1.05; B -2.94 -2.31 0.60; O 3.67 0.01 -1.09; O 1.30 -3.67 0.80; O -1.89 3.51 0.27"}}}, "notes_on_the_results": {"doubts": ["In cell 5, 1 of r²SCAN+rVV10's relaxations to a site didn't converge, so a lower site may have been missed."]}, "run_times": ["r²SCAN+rVV10 relaxation and vibrations of the free gas, in VASP (3 atoms): 608 s on 16 vCPUs (Intel Xeon).", "single points in r²SCAN+rVV10, then rev-vdW-DF2, then r²SCAN, then PBE0-D3(BJ), in VASP, 16 runs (3 to 113 atoms): 222 to 1,874 s each on 16 vCPUs (AMD EPYC, Intel Xeon).", "r²SCAN+rVV10 relaxation of the film alone, in VASP, 10 runs (110 atoms): 258 to 868 s each on 16 vCPUs (AMD EPYC, Intel Xeon).", "the search for sites and paths with the learned potential PET-MAD-S 1.6, 5 runs (113 atoms): 2,433 to 9,438 s each on 16 vCPUs (AMD EPYC, Intel Xeon).", "r²SCAN+rVV10 relaxation of the gas at a site, in VASP, 17 runs (113 atoms): 190 to 2,316 s each on 16 vCPUs (AMD EPYC, Intel Xeon).", "r²SCAN+rVV10 search for the saddle at a top, in VASP, 21 runs (113 atoms): 486 to 1,206 s each on 16 vCPUs (AMD EPYC, Intel Xeon).", "r²SCAN+rVV10 relaxations from both sides of the highest top, in VASP, 5 runs (113 atoms): 1,205 to 2,822 s each on 16 vCPUs (AMD EPYC, Intel Xeon).", "single points in r²SCAN+rVV10, in VASP, 10 runs (110 atoms): 228 to 542 s each on 16 vCPUs (AMD EPYC, Intel Xeon).", "r²SCAN+rVV10 vibrations of the gas in the held film, in VASP, 10 runs (113 atoms): 1,087 to 1,646 s each on 16 vCPUs (AMD EPYC, Intel Xeon)."]}